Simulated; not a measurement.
{"formula": "FeNi2Pt8", "space_group": "C2/m", "property": "Bader charges", "method": {"name": "r²SCAN, with Bader's analysis of the density", "program": "our DFT code", "known_error": "In our tests on over 100 crystals, our DFT code's and VASP's mean charges of an element differed by 0.01 e in the median, and by about 0.3 e at most, in perchlorates, where our DFT code's match a calculation with all the electrons."}, "notes": ["A Bader charge is not an oxidation state: in a salt it's usually smaller, and in an alloy it also counts how the atoms share the space.", "Our own script averages the atoms' charges, and gives any maximum of the density on a bond between two like atoms of a non-metal or metalloid to those atoms.", "Electrons between the atoms, as in an electride, count as an atom's unless the density has a maximum there.", "The values leave out spin–orbit coupling.", "The remaining notes are on the crystal's structure and ground state.", "r²SCAN puts the magnetic metals Cr, Fe and Co too low in energy beside many of their compounds, so one that has been made can seem unstable, most of all where that element is among its competing phases.", "r²SCAN can give a metal moments that are too large, or that the real one lacks, and can choose the wrong order."], "structure": {"cell": {"a": 13.801, "b": 3.894, "c": 6.12, "beta": 106.28}, "sites": [["Fe", "2a", 0, 0, 0], ["Ni", "4i", 0.2757, 0, 0.3656], ["Pt", "4i", 0.0982, 0, 0.4511], ["Pt", "4i", 0.1807, 0, 0.9186], ["Pt", "4i", 0.3606, 0, 0.8091], ["Pt", "4i", 0.4538, 0, 0.2716]], "relaxed_in": "r²SCAN", "starting_structure": "a calculated one from the Alexandria database"}, "values": {"mean_charges_e": {"Fe": 1.03, "Ni": 0.48, "Pt": -0.25}, "mean_basin_volumes_Å3": {"Fe": 9.4, "Ni": 10.1, "Pt": 16.0}}, "ground_state": {"method": "r²SCAN", "program": "our DFT code", "energy_above_hull_meV_per_atom": 38, "magnetic_order": "ferromagnetic"}, "run_times": {"this_property": ["Our DFT code, r²SCAN single point with Bader charges (11 atoms, 600 k-points, spin-polarised): 2.8 min on 16 vCPUs (AMD EPYC)."]}}